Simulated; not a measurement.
{"formula": "ScWB4", "space_group": "P6/mmm", "property": "electric field gradients and quadrupole couplings", "method": {"name": "r²SCAN", "program": "dft", "known_error": "In our tests on 74 crystals, 83 quadrupole couplings of various elements lay typically 10% from the measured ones, and within 25% four times in five, though small ones can be far off."}, "notes": ["The gradients are for atoms at rest. Vzz is the tensor's principal value of largest size. A coupling is the size of eQVzz/h, for the isotope's tabulated quadrupole moment Q (Stone, IAEA, INDC(NDS)-0833, 2021).", "Spin–orbit coupling is left out, which can move the gradients at and beside W. In our tests it moved some heavy elements' by next to nothing, and Bi's in Bi₂Se₃ by over half.", "We haven't compared a gradient at W with measurement, so the known error doesn't cover it."], "caution": "Some of these results are doubtful; see the notes after them.", "structure": {"cell": {"a": 3.064, "c": 6.77}, "sites": [["Sc", "1a", 0, 0, 0], ["W", "1b", 0, 0, 0.5], ["B", "4h", "1/3", "2/3", 0.2588]], "relaxed_in": "r²SCAN", "starting_structure": "a calculated one from the Open Quantum Materials Database"}, "values": {"sites": {"Sc": {"Vzz_1e21_V_per_m2": 2.2, "asymmetry": 0.0, "isotope": "45Sc", "quadrupole_coupling_size_MHz": 11.7, "highest_NQR_line_MHz": 2.51}, "W": {"Vzz_1e21_V_per_m2": -5.07, "asymmetry": 0.0}, "B": {"Vzz_1e21_V_per_m2": 0.2, "asymmetry": 0.0, "Vzz_axis": "along c", "isotope": "11B", "quadrupole_coupling_size_MHz": 0.194, "highest_NQR_line_MHz": 0.097}}}, "ground_state": {"method": "r²SCAN", "program": "dft", "energy_above_hull_meV_per_atom": 98, "magnetic_order": "none"}, "notes_on_the_results": {"notes": ["By Löwdin's projections, B's p orbital along the axis of Vzz holds 0.93 electrons, and the two across it 0.86 each on average. These counts move charge from anions to cations, so they compare only between sites with like neighbours, and to about 0.03 electron. In our tests an imbalance of under 0.2 electron followed the gradient poorly.", "At Sc and W, a coarser mesh of k-points may change the gradient by up to a quarter, or by 0.04 × 10²¹ V/m² where it is small.", "The remaining notes are on the crystal's structure and ground state.", "Another structure of this formula, one from OQMD in space group Immm, lies 40 meV per atom below the crystal."]}, "run_times": {"this_property": ["r²SCAN single point with electric field gradients, 2 runs (6 atoms): 8 s (4,410 k-points) and 13 s (8,748 k-points) on 4 vCPUs (AMD EPYC).", "r²SCAN single point (6 atoms, 2,048 k-points): 6 s on 4 vCPUs (AMD EPYC).", "Together these used 1.8 vCPU-minutes."]}}